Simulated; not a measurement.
{"material": "amorphous Al₅₆Lu₃₃Ti₁₁ oxide", "nominal_atomic_percent": {"Al": 21.92, "Lu": 12.92, "O": 60.86, "Ti": 4.31}, "how_its_cells_were_made": "The learned potential PET-MAD-S 1.6 cooled 6 melts of about 100 atoms (starting temperature 3300 to 4200 K) at 72 to 93 K/ps, with its pressure corrected to DFT's, to 45% of their starting temperature, and then to 300 K in a few ps. VASP, in r²SCAN+rVV10 without spin, then relaxed each glass's atoms and volume at 0 K. Springs kept the hot anions from pairing. So fast a quench leaves more disorder than a real glass has, and the composition may really crystallise or unmix.", "cell": "Number 6 of 6. One cell's values scatter about the glass's.", "atoms_in_the_cell": {"Al": 22, "Lu": 12, "O": 61, "Ti": 5}, "structure": {"method": "A learned potential's quench, last relaxed in r²SCAN+rVV10 by our DFT code.", "cubic_cell_side_angstrom": 10.47, "positions_angstrom": {"Al": [[4.43, 2.96, 1.66], [10.2, 3.86, 6.01], [2.94, 1.46, 6.94], [7.07, 2.73, 6.87], [4.72, 10.45, 3.05], [5.0, 3.26, 8.74], [9.61, 8.61, 1.98], [3.97, 8.74, 7.24], [1.25, 9.85, 8.31], [2.15, 3.16, 4.24], [9.33, 9.75, 9.66], [3.44, 6.84, 4.4], [6.83, 8.83, 0.04], [9.16, 1.15, 1.35], [1.69, 1.86, 1.54], [0.18, 1.01, 4.24], [7.32, 3.95, 1.58], [1.85, 7.95, 9.68], [7.72, 4.55, 4.45], [7.05, 1.64, 10.12], [2.28, 9.5, 5.12], [8.13, 6.46, 1.7]], "Lu": [[4.93, 3.66, 4.54], [1.61, 3.28, 9.18], [0.0, 6.04, 3.85], [2.38, 5.37, 1.7], [7.68, 0.7, 4.69], [9.54, 1.46, 7.62], [1.98, 6.07, 6.91], [9.64, 7.76, 7.1], [8.09, 5.0, 8.71], [5.5, 5.88, 6.74], [6.72, 7.87, 4.25], [4.32, 0.25, 9.87]], "O": [[3.92, 1.84, 8.34], [7.57, 1.04, 6.76], [3.13, 9.79, 3.6], [5.39, 9.6, 8.04], [8.68, 3.51, 7.22], [9.45, 7.27, 0.83], [0.61, 9.28, 10.01], [0.93, 4.27, 4.68], [7.78, 5.21, 0.41], [3.29, 3.96, 3.14], [4.76, 7.32, 3.32], [6.37, 5.59, 4.79], [6.77, 2.71, 8.72], [5.17, 2.45, 0.06], [2.59, 0.46, 0.94], [4.55, 9.47, 1.56], [9.23, 0.85, 3.18], [0.69, 10.11, 5.14], [0.97, 4.13, 7.32], [7.94, 9.0, 5.85], [3.13, 2.48, 5.53], [4.59, 1.68, 2.89], [7.39, 6.83, 7.39], [5.52, 3.63, 6.8], [6.34, 0.05, 0.0], [9.95, 9.84, 7.87], [7.11, 2.89, 4.86], [3.19, 10.26, 6.45], [2.76, 7.88, 0.84], [0.19, 1.78, 0.78], [5.46, 8.03, 6.13], [3.87, 6.98, 7.98], [6.8, 7.74, 1.6], [0.43, 6.86, 5.74], [10.06, 2.08, 5.53], [9.64, 6.42, 8.77], [5.77, 3.94, 2.35], [1.68, 6.11, 9.94], [5.36, 7.78, 10.08], [2.67, 3.17, 0.85], [1.44, 1.84, 3.3], [6.17, 9.96, 3.88], [8.73, 1.0, 9.6], [2.93, 9.34, 8.89], [9.1, 5.05, 5.29], [8.19, 4.96, 2.8], [2.92, 7.96, 5.69], [7.9, 8.76, 9.1], [10.13, 4.06, 9.74], [8.79, 9.83, 1.01], [4.34, 5.82, 0.89], [3.52, 4.4, 8.91], [7.8, 2.31, 1.16], [1.39, 1.24, 7.99], [2.08, 6.65, 3.35], [1.25, 7.95, 7.94], [5.86, 5.16, 8.88], [0.69, 9.2, 2.46], [0.31, 5.24, 1.72], [8.78, 7.57, 3.23], [3.72, 5.47, 5.49]], "Ti": [[4.41, 5.99, 9.51], [10.36, 5.71, 10.4], [6.85, 8.69, 7.33], [2.35, 9.37, 1.88], [4.81, 7.59, 1.44]]}}, "density": {"method": "The volume that VASP's r²SCAN+rVV10 gave after the learned potential's quench.", "known_error": "It was 4% from the measured density (root mean square) in 45 oxide glasses and dense films.", "g_per_cm3": 5.65}, "thermal_conductivity": {"method": "Calculated by the harmonic theory of Allen and Feldman, in r²SCAN+rVV10 without spin, by our plane-wave PAW DFT code. That relaxed the cell's atoms again at its volume, to 0.003 eV/Å, and found its force constants by perturbation theory, at 500 eV and Γ. They were interpolated to 4×4×4 wavevectors, with the long-ranged forces of the Born charges. A mode's diffusivity sums its couplings to the others by the heat flux, and we gave that sum's delta function a Gaussian's standard deviation of 1.3 meV, which is four spacings of the lower half of the modes. The modes have Bose–Einstein statistics, and the structure is frozen at every temperature. Anharmonicity, the long free paths of sound waves, any electrons' heat and a film's interfaces are left out.", "known_error": "It usually reads low, and it failed its check on films. For about 55 bulk oxide glasses at room temperature, it gave a median 0.8 of the measured value, and 0.65 to 1.1 for eight in ten. About a quarter of those were measured as diffusivities, which we multiplied by our own heat capacities. For 19 oxide and nitride films the median was 0.8 too, but that range was 0.5 to 1.6, and it predicted the changes between one laboratory's films no better than assuming none. In–Zn and In–Ga–Zn oxides read 0.45 to 0.75, and no oxide of Hf or Zr could be checked. Other temperatures are nearly unchecked, and the cold values can be much lower still, as Si₃N₄'s was at 100 K.", "at_300_k_w_per_m_k": 0.963, "along_x_y_and_z_at_300_k_w_per_m_k": [0.991, 0.96, 0.939], "by_temperature_w_per_m_k": {"100 K": 0.391, "150 K": 0.593, "200 K": 0.754, "250 K": 0.874, "300 K": 0.963, "400 K": 1.08, "500 K": 1.14, "600 K": 1.18}}, "dielectric_response": {"method": "Perturbation theory in r²SCAN+rVV10 by our DFT code, on a shifted 2×2×2 mesh, with the ions' part from the harmonic modes at Γ. One soft mode can dominate that part in a cell.", "known_error": "These weren't themselves checked against measurements. In 356 oxide cells both constants were a median 2% above those of a method in VASP, whose static constant erred by about 25% against measured oxides. That one was 1.6 to 1.8 times too high for five of nine films with much La or Zr, and only 0.4 to 0.6 of the four highest measured constants, those of Nb₂O₅, SrTa₂O₆, LaLuO₃ and a bismuth borate.", "electronic_dielectric_constant": 3.58, "static_dielectric_constant": 14.0, "mean_born_charges_e": {"Al": 2.86, "Lu": 3.67, "O": -2.1, "Ti": 4.28}}, "run_times": ["r²SCAN+rVV10 relaxation, perturbation theory with a field and Allen–Feldman sums in our DFT code (100 atoms): 509 s on 16 vCPUs (AMD EPYC)."]}